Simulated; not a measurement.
{"formula": "Rb2TlYF6", "space_group": "P2_1/c", "property": "Bader charges", "method": {"name": "r²SCAN, with Bader's analysis of the density", "program": "our DFT code", "known_error": "In our tests on over 100 crystals, our DFT code's and VASP's mean charges of an element differed by 0.01 e in the median, and by about 0.3 e at most, in perchlorates, where our DFT code's match a calculation with all the electrons."}, "notes": ["A Bader charge is not an oxidation state: in a salt it's usually smaller, and in an alloy it also counts how the atoms share the space.", "Our own script averages the atoms' charges, and gives any maximum of the density on a bond between two like atoms of a non-metal or metalloid to those atoms.", "The values leave out spin–orbit coupling.", "The remaining notes are on the crystal's structure and ground state.", "The gap of a halide in r²SCAN is typically 25 to 35% too narrow, by our tests.", "With spin–orbit coupling a gap in r²SCAN is usually too narrow, so it needn't be nearer the real one than the gap without."], "values": {"mean_charges_e": {"Rb": 0.91, "Tl": 0.88, "Y": 2.36, "F": -0.84}, "mean_basin_volumes_Å3": {"Rb": 27.1, "Tl": 30.3, "Y": 12.3, "F": 18.3}}, "structure": {"cell": {"a": 6.552, "b": 6.81, "c": 11.287, "beta": 124.67}, "sites": [["Rb", "4e", 0.2293, 0.0493, 0.7463], ["Tl", "2a", 0, 0, 0], ["Y", "2d", 0.5, 0, 0.5], ["F", "4e", 0.1881, 0.1779, 0.4554], ["F", "4e", 0.2599, 0.7425, 0.4311], ["F", "4e", 0.3879, 0.0543, 0.2808]], "relaxed_in": "r²SCAN", "starting_structure": "a calculated one from the Alexandria database"}, "ground_state": {"method": "r²SCAN", "program": "our DFT code", "energy_above_hull_meV_per_atom": 38, "magnetic_order": "none"}, "run_times": {"this_property": ["Our DFT code, r²SCAN single point with Bader charges (20 atoms, 96 k-points): 6 s on 16 vCPUs (AMD EPYC)."]}}